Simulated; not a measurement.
{"formula": "CoNi2Zn3", "space_group": "Cmmm", "property": "magnetic moments under pressure", "method": {"name": "r²SCAN, from cells of slightly less and more volume with the shape and atoms relaxed, at 0 K", "program": "dft", "known_error": "In our tests of r²SCAN on three strongly magnetic metals, the net moment's fall with pressure was within 12% of the measured one in two of them, but three times too small in YFe₂, and in 29 crystals whose d ln m/d ln V was 1 or more, another meta-GGA found no magnetic order in half, and typically differed by a factor of two in the rest."}, "notes": ["The remaining notes are on the crystal's structure and ground state.", "r²SCAN puts the magnetic metals Cr, Fe and Co too low in energy beside many of their compounds, so one that has been made can seem unstable, most of all where that element is among its competing phases.", "r²SCAN can give a metal moments that are too large, or that the real one lacks, and can choose the wrong order."], "caution": "The crystal's structure or ground state is in some doubt; see the notes after the results.", "values": {"log_moment_slope_with_log_volume": 0.91, "hydrostatic_bulk_modulus_GPa": 156}, "structure": {"cell": {"a": 3.794, "b": 11.409, "c": 6.521}, "sites": [["Co", "4i", 0, 0.3324, 0], ["Ni", "2a", 0, 0, 0], ["Ni", "2d", 0, 0, 0.5], ["Ni", "4j", 0, 0.3337, 0.5], ["Zn", "4l", 0, 0.5, 0.2527], ["Zn", "8n", 0, 0.1654, 0.256]], "relaxed_in": "r²SCAN", "starting_structure": "a calculated one from the Alexandria database"}, "ground_state": {"method": "r²SCAN", "program": "dft", "energy_above_hull_meV_per_atom": 40, "magnetic_order": "ferromagnetic"}, "notes_on_the_results": {"notes": ["With 2% less and more volume (steps of 0.02 in ln V), and the shape and atoms relaxed, in the same magnetic order, the pressure changes by +3.28 and −2.98 GPa, which is a bulk modulus of 156 GPa. Each 1% of volume changes a by 0.25%, b by 0.24% and c by 0.50%.", "The integral of the spin density's size, which is 0.33 μB per atom, changes by −1.88% when squeezed and by +1.76% when stretched, so d ln m/d ln V is 0.91. The net moment changes by −0.041 and +0.040 μB per formula unit.", "The remaining notes are on the crystal's structure and ground state.", "The crystal's relaxation moved far from the starting structure."]}, "run_times": {"this_property": ["r²SCAN relaxation in a fixed cell, 8 runs (12 atoms, 648 k-points, spin-polarised): from 52 s (3 steps) to 2.8 min (2 steps) on 16 vCPUs (Intel Xeon), summing to 11 min."]}}